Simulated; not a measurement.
{"molecule": "Ag(PMe3)", "what": "The cross section and rate for the ionisation of (trimethylphosphine)silver by electrons, with its polarisability, in the gas", "formula": "C3H9AgP", "ligands": {"PMe3": "trimethylphosphine"}, "about": "Each species is calculated as one molecule in vacuum, in its lowest form found. Molecules are chosen to fill series, and some have never been made.", "series": ["The ions of M(PMe3), in the gas", "The ions of AgL (L neutral), in the gas"], "method": {"structure": "The lowest form found of the neutral, a doublet, from starts that the learned potential OrbMol-v2 proposed. It was relaxed in ωB97X-D3(BJ), in PySCF.", "cross_section": "The binary-encounter-Bethe (BEB) model of Kim and Rudd (Phys. Rev. A 50, 3954), a formula with no fitted constant, on the binding and kinetic energies of Hartree–Fock orbitals from PySCF 2.15.1. Those are in def2-TZVP. The level with the largest share (97%) of the orbital that ωB97X-D3(BJ)'s ion lacks is moved to ωB97M-V's vertical ionisation energy, as is any that lies above that, and the others keep Hartree–Fock's energies, which are often too deep. The rates depend strongly on those levels, so they're rougher than the peak. It's the total over all the ions that a collision gives, but leaves out excitation followed by autoionisation. Orbitals of like energies are listed together. Atoms beyond Ne have that basis uncontracted, and SBKJC core potentials, after Huo and Kim (Chem. Phys. Lett. 319, 576). Ionisation from those cores is left out.", "on_G₀W₀'s_levels": "The same sum, on ωB97X-D3(BJ)'s orbitals in that basis, with their binding energies from PySCF's G₀W₀ (density-fitted, by analytic continuation), and with no level moved. Each estimates a band of the photoelectron spectrum, without spin–orbit coupling, though beyond about 20 eV a real band often breaks up into satellites. Levels that DFT puts deeper than 40 eV only keep DFT's energies, and are marked so. A level's make-up is Löwdin's, in the free atoms' orbitals. Each spin has levels of its own, which only roughly stand for the ion's multiplets.", "dipole_and_polarisability": "ωB97M-V without its VV10 term, in PySCF, with all electrons in x2c-TZVPPall and diffuse functions. The polarisability is the electronic part alone, from the dipole in small static fields."}, "checks_against_measurements": ["On 1 measured peak cross section of a transition metal's compound, BEB on Hartree–Fock's levels is off by 0.30 Å² (2.0%), but that is too few to judge. BEB on G₀W₀'s levels is off by 9.7%.", "The rates, and the cross sections away from the peak, aren't checked.", "On 23 measured first photoelectron bands of transition metals' compounds (mostly closed shells), G₀W₀ is off by a mean of 0.25 eV (2.6%) and at most 0.7 eV, which passes the limit of 5% that was set beforehand. Their deeper levels aren't checked.", "On 16 measured polarisabilities (of hydrides, halides, three metallocenes and OsO4), ωB97M-V is off by a mean of 0.31 Å³ (3.6%), which passes the limit of 6% that was set beforehand, as do its trends. It had no case like this one, so this counts as unchecked."], "vertical_ionisation_energy_eV": {"ωB97M-V": 5.04, "PBE0-D3(BJ)": 5.18, "r²SCAN-D4": 5.33, "B2GP-PLYP-D3(BJ)": 5.18, "CCSD(T)": 5.25}, "Hartree–Fock_orbitals_[binding_eV,kinetic_eV,electrons]": [[4.7, 9.4, 1, "moved to the ionisation energy"], [9.8, 35.8, 1], [10.1, 36.8, 1], [13.0, 70.8, 4], [13.3, 93.1, 4], [13.6, 49.9, 4], [13.8, 75.6, 2], [15.3, 27.5, 2], [15.8, 26.6, 4], [16.6, 24.2, 4], [17.1, 22.9, 2], [20.4, 22.3, 2], [26.2, 33.6, 4], [28.7, 24.8, 2], [73.7, 75.7, 6], [115.4, 50.6, 2], [306.1, 435.9, 6]], "BEB_cross_section_Å²": {"8 eV": 1.91, "10 eV": 2.78, "12 eV": 3.59, "15 eV": 4.93, "20 eV": 8.19, "30 eV": 13.0, "50 eV": 16.8, "70 eV": 17.5, "100 eV": 16.9, "200 eV": 13.4, "500 eV": 7.97, "1000 eV": 4.86}, "its_peak": {"eV": 70, "Å²": 17.5}, "BEB_rate_coefficient_for_Maxwellian_electrons_m³_per_s": {"kT = 2 eV": {"value": 4.1e-15, "with_the_methods'_highest_and_lowest_ionisation_energies": [3.3e-15, 4.1e-15]}, "kT = 3 eV": {"value": 1.3e-14, "with_the_methods'_highest_and_lowest_ionisation_energies": [1.1e-14, 1.3e-14]}, "kT = 5 eV": {"value": 4.4e-14, "with_the_methods'_highest_and_lowest_ionisation_energies": [4e-14, 4.4e-14]}, "kT = 10 eV": {"value": 1.5e-13, "with_the_methods'_highest_and_lowest_ionisation_energies": [1.4e-13, 1.5e-13]}}, "on_G₀W₀'s_levels": {"G₀W₀_levels_[binding_eV,kinetic_eV,electrons,make-up]": [[5.1, 13.0, 1, "77% Ag 5s"], [9.0, 47.0, 1, "36% P 3p, 32% Ag 4d"], [9.3, 48.6, 1, "35% Ag 4d, 34% P 3p"], [10.9, 90.3, 8, "98% Ag 4d"], [11.6, 63.5, 1, "63% Ag 4d, 20% P 3p"], [11.9, 61.9, 1, "62% Ag 4d, 20% P 3p"], [12.5, 31.2, 4, "58% C 2p"], [14.3, 28.2, 2, "59% C 2p, 39% H 1s"], [14.8, 26.9, 4, "59% C 2p, 36% H 1s"], [15.5, 24.4, 4, "59% C 2p, 30% H 1s"], [15.9, 22.8, 2, "56% C 2p, 30% H 1s"], [18.4, 23.1, 2, "38% C 2p, 28% P 3s"], [23.1, 34.4, 4, "52% C 2s, 36% H 1s"], [24.9, 24.4, 2, "41% C 2s, 24% H 1s"], [64.1, 76.2, 6, "100% Ag 4p", "DFT's"], [101.9, 51.5, 2, "100% Ag 4s", "DFT's"], [280.1, 435.5, 6, "99% C 1s", "DFT's"]], "BEB_cross_section_Å²": {"8 eV": 1.57, "10 eV": 2.44, "12 eV": 3.47, "15 eV": 5.6, "20 eV": 9.84, "30 eV": 15.5, "50 eV": 19.7, "70 eV": 20.4, "100 eV": 19.6, "200 eV": 15.4, "500 eV": 9.08, "1000 eV": 5.52}, "its_peak": {"eV": 68, "Å²": 20.4}, "BEB_rate_coefficient_for_Maxwellian_electrons_m³_per_s": {"kT = 2 eV": 3.6e-15, "kT = 3 eV": 1.3e-14, "kT = 5 eV": 4.8e-14, "kT = 10 eV": 1.8e-13}, "agreement": "Its first level, at 5.10 eV, is 1% above ωB97M-V's vertical ionisation energy. Its peak is 17% above that on Hartree–Fock's levels, and its rate at kT = 3 eV is 3% below theirs."}, "in_ωB97M-V": {"dipole_moment_D": 5.89, "mean_polarisability_Å³": 21.5}, "atoms_in_ωB97X-D3(BJ)_Å": "Ag 0.000 0.000 0.000; C -0.472 3.619 -0.310; P 0.755 2.298 -0.577; C 2.203 2.907 0.349; C 1.253 2.561 -2.311; H -0.774 3.626 0.748; H -0.075 4.610 -0.581; H -1.367 3.410 -0.915; H 3.055 2.233 0.175; H 2.482 3.929 0.050; H 1.976 2.893 1.426; H 1.574 3.599 -2.493; H 0.407 2.323 -2.972; H 2.079 1.878 -2.559", "run_times": ["ωB97X-D3(BJ) relaxations of a neutral species, with its vibrations, and its single points in four functionals and with spin–orbit coupling, and its ions at that structure, its Hartree–Fock orbitals and its dipole in small fields, in PySCF (14 atoms): 646 s on 8 vCPUs (AMD EPYC).", "ωB97X-D3(BJ) single points of a neutral and its cation, with the neutral's Hartree–Fock orbitals and G0W0 levels, in PySCF (14 atoms): 177 s on 4 vCPUs (AMD EPYC)."]}